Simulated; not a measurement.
{"material": "amorphous La₂Si₂O₇ on 4H-SiC", "family": "amorphous insulators on GaN and silicon carbide", "design": {"channel": "4H-SiC", "host": "La", "guest": "Si", "share": 0.5, "nitrogen": 0}, "what": "one periodic stack of amorphous La₂Si₂O₇ and 4H-SiC(0001), with two interfaces", "formula": "La18C120H24O75Si138", "method": "Quenched from the melt with the learned potential PET-MAD, and partly relaxed in r²SCAN with the channel's inner planes held. The barriers use this stack's line-up, HSE06 edges for the channel, and dielectric-dependent PBE0 edges for the vibrating glass. The channel is two mirrored halves, whose backs are capped with hydrogen and face each other across a gap.", "check_against_measurements": {"summary": "Barriers for holes were compared with 18 photoemission values from three groups, mostly of simple oxides on GaN. A change of insulator within one group's values was 0.63 eV off, against 1.03 eV for predicting no change, but among the metal oxides alone it was hardly better than predicting no change. Barriers for electrons failed the same check (1.6 eV off, no better than no change), and oxynitrides, the interface's own dipole and the other properties are unchecked.", "properties": {"barrier for holes": {"bar": "missed, with an error in a change of 0.63 eV, where 0.5 was allowed and predicting no change gives 1.03", "least_change_taken_as_resolved": "0.65 eV"}}, "failed": {"barrier for electrons": "an error in a change of 1.63 eV, against a bar of 0.50 and 1.60 for predicting no change"}}, "known_limit": "Against 12 measured cases on GaN and SiC, ten of this method's conduction edges were within about 0.8 eV, as often high as low. MgO's was about 3 eV too low, and that of an oxide of Al and Ti 1.5 eV too high. So a change in the barrier for electrons between insulators was no better than predicting none.", "caveats": ["By our own rule, a cell is partly crystallised if its cations' strongest Bragg peak is over half a perfect crystal's. Glassy ones have 0.15 to 0.4 of it, and some lie between.", "The hybrid's gaps of these glasses can miss those of real films by about 2 eV either way. Silica's is 9.9 eV against a measured 8.9 (Afanas'ev and Stesmans, 2000), and MgO's barriers on GaN are 2.3 eV for holes and 0.1 for electrons, against a measured 1.2 and 2.8 (Supardan and colleagues, 2019)."], "against_photoemission": "This very pair wasn't compared. In the check's SiO₂ on 4H-SiC, the insulator's conduction edge over the channel's valence edge is 0.13 eV above one group's measured value, and the barrier for holes is 0.88 eV above one group's measured value. This design may miss by another amount.", "quench_ps": 13.8, "partly_crystallised": false, "strongest_bragg_peak_of_the_cations": 0.217, "barriers_ev": {"electrons": 1.995, "holes": 1.619}, "r2scan_gap_at_one_k_point_ev": 2.036, "largest_force_left_ev_angstrom": 0.045, "structure_from_learned_potential": {"lattice_angstrom": [[9.228, 5.328, 0.0], [-9.228, 5.328, 0.0], [0.0, 0.0, 46.413]], "sites_fractional": [["Si", 0.9997, 0.5066, 0.5935], ["Si", 0.1661, 0.8373, 0.5896], ["Si", 0.0003, 0.0018, 0.5873], ["Si", 0.1667, 0.3382, 0.5895], ["Si", 0.3328, 0.6656, 0.5905], ["Si", 0.3297, 0.1671, 0.5896], ["Si", 0.4939, 0.5014, 0.5906], ["Si", 0.6679, 0.8365, 0.5893], ["Si", 0.5007, 0.0047, 0.5894], ["Si", 0.6652, 0.3347, 0.5896], ["Si", 0.8312, 0.6709, 0.5893], ["Si", 0.8289, 0.1701, 0.5903], ["C", 0.1666, 0.6696, 0.5783], ["C", 0.333, 0.0023, 0.5764], ["C", 0.1651, 0.1696, 0.5763], ["C", 0.3316, 0.5018, 0.5752], ["C", 0.4996, 0.8354, 0.5779], ["C", 0.4974, 0.335, 0.5779], ["C", 0.6628, 0.6669, 0.5767], ["C", 0.8341, 0.0046, 0.5767], ["C", 0.6656, 0.1695, 0.5752], ["C", 0.833, 0.5036, 0.5781], ["C", 0.9993, 0.8347, 0.5754], ["C", 0.9978, 0.3376, 0.5785], ["Si", 0.1663, 0.6666, 0.5367], ["Si", 0.3335, 0.0004, 0.5358], ["Si", 0.1665, 0.1673, 0.5356], ["Si", 0.3332, 0.5004, 0.5355], ["Si", 0.4997, 0.8333, 0.5363], ["Si", 0.4994, 0.3335, 0.5363], ["Si", 0.6655, 0.6663, 0.536], ["Si", 0.8335, 0.0011, 0.5357], ["Si", 0.6666, 0.1672, 0.5355], ["Si", 0.8337, 0.5005, 0.5366], ["Si", 0.9999, 0.8332, 0.5353], ["Si", 0.9994, 0.3347, 0.5368], ["C", 0.1667, 0.5, 0.5227], ["C", 0.3333, 0.8333, 0.5227], ["C", 0.1667, 1.0, 0.5227], ["C", 0.3333, 0.3333, 0.5227], ["C", 0.5, 0.6667, 0.5227], ["C", 0.5, 0.1667, 0.5227], ["C", 0.6667, 0.5, 0.5227], ["C", 0.8333, 0.8333, 0.5227], ["C", 0.6667, 1.0, 0.5227], ["C", 0.8333, 0.3333, 0.5227], ["C", 0.0, 0.6667, 0.5227], ["C", 0.0, 0.1667, 0.5227], ["Si", 0.1667, 0.5, 0.4819], ["Si", 0.3333, 0.8333, 0.4819], ["Si", 0.1667, 1.0, 0.4819], ["Si", 0.3333, 0.3333, 0.4819], ["Si", 0.5, 0.6667, 0.4819], ["Si", 0.5, 0.1667, 0.4819], ["Si", 0.6667, 0.5, 0.4819], ["Si", 0.8333, 0.8333, 0.4819], ["Si", 0.6667, 1.0, 0.4819], ["Si", 0.8333, 0.3333, 0.4819], ["Si", 0.0, 0.6667, 0.4819], ["Si", 0.0, 0.1667, 0.4819], ["C", 0.1667, 0.6667, 0.4684], ["C", 0.3333, 0.0, 0.4684], ["C", 0.1667, 0.1667, 0.4684], ["C", 0.3333, 0.5, 0.4684], ["C", 0.5, 0.8333, 0.4684], ["C", 0.5, 0.3333, 0.4684], ["C", 0.6667, 0.6667, 0.4684], ["C", 0.8333, 0.0, 0.4684], ["C", 0.6667, 0.1667, 0.4684], ["C", 0.8333, 0.5, 0.4684], ["C", 0.0, 0.8333, 0.4684], ["C", 0.0, 0.3333, 0.4684], ["Si", 0.1667, 0.6667, 0.4277], ["Si", 0.3333, 0.0, 0.4277], ["Si", 0.1667, 0.1667, 0.4277], ["Si", 0.3333, 0.5, 0.4277], ["Si", 0.5, 0.8333, 0.4277], ["Si", 0.5, 0.3333, 0.4277], ["Si", 0.6667, 0.6667, 0.4277], ["Si", 0.8333, 0.0, 0.4277], ["Si", 0.6667, 0.1667, 0.4277], ["Si", 0.8333, 0.5, 0.4277], ["Si", 0.0, 0.8333, 0.4277], ["Si", 0.0, 0.3333, 0.4277], ["C", 1.0, 0.5, 0.4142], ["C", 0.1667, 0.8333, 0.4142], ["C", 0.0, 0.0, 0.4142], ["C", 0.1667, 0.3333, 0.4142], ["C", 0.3333, 0.6667, 0.4142], ["C", 0.3333, 0.1667, 0.4142], ["C", 0.5, 0.5, 0.4142], ["C", 0.6667, 0.8333, 0.4142], ["C", 0.5, 1.0, 0.4142], ["C", 0.6667, 0.3333, 0.4142], ["C", 0.8333, 0.6667, 0.4142], ["C", 0.8333, 0.1667, 0.4142], ["Si", 1.0, 0.5, 0.3734], ["Si", 0.1667, 0.8333, 0.3734], ["Si", 0.0, 0.0, 0.3734], ["Si", 0.1667, 0.3333, 0.3734], ["Si", 0.3333, 0.6667, 0.3734], ["Si", 0.3333, 0.1667, 0.3734], ["Si", 0.5, 0.5, 0.3734], ["Si", 0.6667, 0.8333, 0.3734], ["Si", 0.5, 1.0, 0.3734], ["Si", 0.6667, 0.3333, 0.3734], ["Si", 0.8333, 0.6667, 0.3734], ["Si", 0.8333, 0.1667, 0.3734], ["C", 0.1667, 0.6667, 0.3599], ["C", 0.3333, 0.0, 0.3599], ["C", 0.1667, 0.1667, 0.3599], ["C", 0.3333, 0.5, 0.3599], ["C", 0.5, 0.8333, 0.3599], ["C", 0.5, 0.3333, 0.3599], ["C", 0.6667, 0.6667, 0.3599], ["C", 0.8333, 0.0, 0.3599], ["C", 0.6667, 0.1667, 0.3599], ["C", 0.8333, 0.5, 0.3599], ["C", 0.0, 0.8333, 0.3599], ["C", 0.0, 0.3333, 0.3599], ["H", 0.1667, 0.6667, 0.3368], ["H", 0.3333, 0.0, 0.3368], ["H", 0.1667, 0.1667, 0.3368], ["H", 0.3333, 0.5, 0.3368], ["H", 0.5, 0.8333, 0.3368], ["H", 0.5, 0.3333, 0.3368], ["H", 0.6667, 0.6667, 0.3368], ["H", 0.8333, 0.0, 0.3368], ["H", 0.6667, 0.1667, 0.3368], ["H", 0.8333, 0.5, 0.3368], ["H", 0.0, 0.8333, 0.3368], ["H", 0.0, 0.3333, 0.3368], ["Si", 0.0071, 0.5043, 0.9987], ["Si", 0.165, 0.8385, 0.9988], ["Si", 0.9982, 0.9962, 0.9992], ["Si", 0.1679, 0.3326, 0.002], ["Si", 0.3361, 0.6675, 0.0033], ["Si", 0.3392, 0.1715, 0.9989], ["Si", 0.5011, 0.5023, 0.001], ["Si", 0.6684, 0.8388, 0.9991], ["Si", 0.4908, 0.9933, 0.0008], ["Si", 0.672, 0.3284, 0.9985], ["Si", 0.8292, 0.6618, 0.9987], ["Si", 0.841, 0.1701, 0.9999], ["C", 0.1698, 0.6723, 0.0131], ["C", 0.3309, 0.0028, 0.0137], ["C", 0.1676, 0.1649, 0.0126], ["C", 0.3344, 0.4987, 0.015], ["C", 0.5016, 0.8337, 0.0144], ["C", 0.5064, 0.3369, 0.0124], ["C", 0.6661, 0.6691, 0.0128], ["C", 0.8357, 0.0015, 0.0133], ["C", 0.6665, 0.1612, 0.0126], ["C", 0.8358, 0.4981, 0.0122], ["C", 0.9961, 0.8297, 0.013], ["C", 0.0036, 0.3367, 0.0138], ["Si", 0.1666, 0.668, 0.0542], ["Si", 0.3325, 0.0005, 0.0542], ["Si", 0.1666, 0.1657, 0.054], ["Si", 0.3336, 0.4996, 0.0553], ["Si", 0.5008, 0.8338, 0.0548], ["Si", 0.5015, 0.334, 0.0539], ["Si", 0.6667, 0.6673, 0.054], ["Si", 0.8337, 0.0001, 0.0541], ["Si", 0.6667, 0.1658, 0.0539], ["Si", 0.8338, 0.4996, 0.0535], ["Si", 0.9992, 0.8325, 0.0538], ["Si", 0.0003, 0.3339, 0.0544], ["C", 0.1667, 0.5, 0.0677], ["C", 0.3333, 0.8333, 0.0677], ["C", 0.1667, 1.0, 0.0677], ["C", 0.3333, 0.3333, 0.0677], ["C", 0.5, 0.6667, 0.0677], ["C", 0.5, 0.1667, 0.0677], ["C", 0.6667, 0.5, 0.0677], ["C", 0.8333, 0.8333, 0.0677], ["C", 0.6667, 1.0, 0.0677], ["C", 0.8333, 0.3333, 0.0677], ["C", 0.0, 0.6667, 0.0677], ["C", 0.0, 0.1667, 0.0677], ["Si", 0.1667, 0.5, 0.1085], ["Si", 0.3333, 0.8333, 0.1085], ["Si", 0.1667, 1.0, 0.1085], ["Si", 0.3333, 0.3333, 0.1085], ["Si", 0.5, 0.6667, 0.1085], ["Si", 0.5, 0.1667, 0.1085], ["Si", 0.6667, 0.5, 0.1085], ["Si", 0.8333, 0.8333, 0.1085], ["Si", 0.6667, 1.0, 0.1085], ["Si", 0.8333, 0.3333, 0.1085], ["Si", 0.0, 0.6667, 0.1085], ["Si", 0.0, 0.1667, 0.1085], ["C", 0.1667, 0.6667, 0.1221], ["C", 0.3333, 0.0, 0.1221], ["C", 0.1667, 0.1667, 0.1221], ["C", 0.3333, 0.5, 0.1221], ["C", 0.5, 0.8333, 0.1221], ["C", 0.5, 0.3333, 0.1221], ["C", 0.6667, 0.6667, 0.1221], ["C", 0.8333, 0.0, 0.1221], ["C", 0.6667, 0.1667, 0.1221], ["C", 0.8333, 0.5, 0.1221], ["C", 0.0, 0.8333, 0.1221], ["C", 0.0, 0.3333, 0.1221], ["Si", 0.1667, 0.6667, 0.1628], ["Si", 0.3333, 0.0, 0.1628], ["Si", 0.1667, 0.1667, 0.1628], ["Si", 0.3333, 0.5, 0.1628], ["Si", 0.5, 0.8333, 0.1628], ["Si", 0.5, 0.3333, 0.1628], ["Si", 0.6667, 0.6667, 0.1628], ["Si", 0.8333, 0.0, 0.1628], ["Si", 0.6667, 0.1667, 0.1628], ["Si", 0.8333, 0.5, 0.1628], ["Si", 0.0, 0.8333, 0.1628], ["Si", 0.0, 0.3333, 0.1628], ["C", 1.0, 0.5, 0.1762], ["C", 0.1667, 0.8333, 0.1762], ["C", 0.0, 0.0, 0.1762], ["C", 0.1667, 0.3333, 0.1762], ["C", 0.3333, 0.6667, 0.1762], ["C", 0.3333, 0.1667, 0.1762], ["C", 0.5, 0.5, 0.1762], ["C", 0.6667, 0.8333, 0.1762], ["C", 0.5, 1.0, 0.1762], ["C", 0.6667, 0.3333, 0.1762], ["C", 0.8333, 0.6667, 0.1762], ["C", 0.8333, 0.1667, 0.1762], ["Si", 1.0, 0.5, 0.217], ["Si", 0.1667, 0.8333, 0.217], ["Si", 0.0, 0.0, 0.217], ["Si", 0.1667, 0.3333, 0.217], ["Si", 0.3333, 0.6667, 0.217], ["Si", 0.3333, 0.1667, 0.217], ["Si", 0.5, 0.5, 0.217], ["Si", 0.6667, 0.8333, 0.217], ["Si", 0.5, 1.0, 0.217], ["Si", 0.6667, 0.3333, 0.217], ["Si", 0.8333, 0.6667, 0.217], ["Si", 0.8333, 0.1667, 0.217], ["C", 0.1667, 0.6667, 0.2306], ["C", 0.3333, 0.0, 0.2306], ["C", 0.1667, 0.1667, 0.2306], ["C", 0.3333, 0.5, 0.2306], ["C", 0.5, 0.8333, 0.2306], ["C", 0.5, 0.3333, 0.2306], ["C", 0.6667, 0.6667, 0.2306], ["C", 0.8333, 0.0, 0.2306], ["C", 0.6667, 0.1667, 0.2306], ["C", 0.8333, 0.5, 0.2306], ["C", 0.0, 0.8333, 0.2306], ["C", 0.0, 0.3333, 0.2306], ["H", 0.1667, 0.6667, 0.2536], ["H", 0.3333, 0.0, 0.2536], ["H", 0.1667, 0.1667, 0.2536], ["H", 0.3333, 0.5, 0.2536], ["H", 0.5, 0.8333, 0.2536], ["H", 0.5, 0.3333, 0.2536], ["H", 0.6667, 0.6667, 0.2536], ["H", 0.8333, 0.0, 0.2536], ["H", 0.6667, 0.1667, 0.2536], ["H", 0.8333, 0.5, 0.2536], ["H", 0.0, 0.8333, 0.2536], ["H", 0.0, 0.3333, 0.2536], ["La", 0.5871, 0.3948, 0.9295], ["O", 0.8333, 0.6983, 0.6242], ["O", 0.7408, 0.6308, 0.7193], ["O", 0.1627, 0.8595, 0.6248], ["O", 0.546, 0.7546, 0.8558], ["La", 0.7256, 0.3919, 0.7037], ["Si", 0.4631, 0.0724, 0.8837], ["O", 0.804, 0.6483, 0.9639], ["O", 0.6739, 0.3076, 0.9633], ["O", 0.5869, 0.4648, 0.7809], ["O", 0.5942, 0.1973, 0.9026], ["O", 0.4276, 0.1506, 0.8569], ["Si", 0.5621, 0.863, 0.881], ["O", 0.2007, 0.0885, 0.7369], ["O", 0.1784, 0.6712, 0.6742], ["O", 0.1683, 0.5568, 0.848], ["Si", 0.5793, 0.5895, 0.7086], ["O", 0.1248, 0.784, 0.7451], ["O", 0.032, 0.583, 0.9075], ["O", 0.429, 0.5883, 0.794], ["O", 0.0928, 0.4271, 0.7292], ["O", 0.5438, 0.7064, 0.6941], ["O", 0.6629, 0.3164, 0.6248], ["O", 0.3434, 0.6497, 0.9676], ["O", 0.0138, 0.8222, 0.8942], ["La", 0.9472, 0.6904, 0.7817], ["O", 0.9554, 0.3963, 0.679], ["O", 0.4769, 0.503, 0.9636], ["O", 0.1893, 0.3527, 0.9659], ["O", 0.8005, 0.1662, 0.6254], ["O", 0.1676, 0.0143, 0.6732], ["La", 0.8188, 0.8128, 0.9315], ["Si", 0.5364, 0.5797, 0.7714], ["Si", 0.1665, 0.9999, 0.6396], ["O", 0.5284, 0.2489, 0.7422], ["La", 0.2701, 0.2578, 0.6982], ["O", 0.197, 0.0338, 0.7912], ["Si", 0.3906, 0.2815, 0.867], ["O", 0.7763, 0.584, 0.9042], ["O", 0.9077, 0.6071, 0.6766], ["La", 0.3556, 0.5157, 0.8401], ["O", 0.5169, 0.0264, 0.6245], ["La", 0.9775, 0.8271, 0.7068], ["O", 0.628, 0.2445, 0.795], ["O", 0.354, 0.1881, 0.9638], ["La", 0.2482, 0.7477, 0.9313], ["O", 0.6725, 0.8543, 0.9638], ["O", 0.7956, 0.9099, 0.7229], ["La", 0.902, 0.2736, 0.7748], ["La", 0.6605, 0.9691, 0.6958], ["La", 0.7473, 0.9207, 0.8221], ["O", 0.4624, 0.9654, 0.9661], ["La", 0.3529, 0.9911, 0.7556], ["O", 0.9025, 0.8338, 0.8167], ["Si", 0.0182, 0.5583, 0.6638], ["O", 0.4704, 0.5455, 0.7385], ["O", 0.6445, 0.1688, 0.6723], ["O", 0.7963, 0.4401, 0.7563], ["O", 0.9416, 0.0455, 0.8547], ["La", 0.7384, 0.2958, 0.8426], ["O", 0.2978, 0.1451, 0.6248], ["Si", 0.6576, 0.1716, 0.6385], ["Si", 0.7934, 0.8975, 0.7565], ["Si", 0.0557, 0.598, 0.835], ["O", 0.0296, 0.5124, 0.964], ["Si", 0.6298, 0.345, 0.7691], ["O", 0.0018, 0.523, 0.6283], ["O", 0.2471, 0.2482, 0.8494], ["O", 0.334, 0.6429, 0.6254], ["O", 0.957, 0.9192, 0.7613], ["O", 0.947, 0.4826, 0.8104], ["Si", 0.8315, 0.8363, 0.6387], ["O", 0.297, 0.4734, 0.6735], ["O", 0.5361, 0.9897, 0.866], ["O", 0.2809, 0.5046, 0.9205], ["O", 0.1629, 0.8511, 0.9635], ["O", 0.9938, 0.9863, 0.964], ["O", 0.0767, 0.1999, 0.7738], ["O", 0.4802, 0.8167, 0.9109], ["Si", 0.9386, 0.6452, 0.8917], ["O", 0.928, 0.5844, 0.8582], ["Si", 0.983, 0.3087, 0.706], ["O", 0.0378, 0.2031, 0.6942], ["La", 0.1874, 0.0629, 0.9296], ["O", 0.1856, 0.3541, 0.6244], ["O", 0.8227, 0.2186, 0.7213], ["Si", 0.3286, 0.5023, 0.9529], ["O", 0.8603, 0.1833, 0.9647], ["O", 0.6989, 0.8492, 0.6243], ["O", 0.7586, 0.0062, 0.7736], ["O", 0.5242, 0.4345, 0.6923], ["O", 0.6891, 0.7383, 0.7714], ["La", 0.2965, 0.6493, 0.712], ["La", 0.0146, 0.3616, 0.9271], ["O", 0.4694, 0.498, 0.6257], ["Si", 0.899, 0.0972, 0.8834], ["O", 0.8424, 0.8648, 0.6714], ["La", 0.1103, 0.9697, 0.8406], ["O", 0.8728, 0.2339, 0.8838], ["O", 0.0017, 0.9818, 0.6246], ["O", 0.3665, 0.2613, 0.9018], ["O", 0.4517, 0.8997, 0.7233], ["O", 0.997, 0.1104, 0.911], ["O", 0.809, 0.1658, 0.8213], ["La", 0.6513, 0.0595, 0.9385], ["O", 0.3224, 0.966, 0.9018], ["Si", 0.3244, 0.4964, 0.6401], ["Si", 0.1143, 0.0766, 0.7673], ["O", 0.1251, 0.7573, 0.8202], ["O", 0.7352, 0.9504, 0.8922], ["O", 0.5205, 0.4376, 0.8585]]}, "structure_after_r2scan": {"lattice_angstrom": [[9.228, 5.328, 0.0], [-9.228, 5.328, 0.0], [0.0, 0.0, 46.413]], "sites_fractional": [["Si", 0.9998, 0.5039, 0.5935], ["Si", 0.1658, 0.8358, 0.5898], ["Si", 0.9998, 0.0, 0.5876], ["Si", 0.1666, 0.3362, 0.5895], ["Si", 0.3326, 0.6645, 0.5906], ["Si", 0.3292, 0.1654, 0.59], ["Si", 0.4948, 0.5005, 0.5905], ["Si", 0.6679, 0.8349, 0.5897], ["Si", 0.5002, 0.0029, 0.5897], ["Si", 0.6648, 0.3322, 0.5903], ["Si", 0.8311, 0.6687, 0.5893], ["Si", 0.829, 0.1682, 0.5904], ["C", 0.1662, 0.6682, 0.5783], ["C", 0.3329, 0.0009, 0.5765], ["C", 0.1648, 0.1678, 0.5764], ["C", 0.3317, 0.5007, 0.5752], ["C", 0.4996, 0.834, 0.5779], ["C", 0.4976, 0.3336, 0.5782], ["C", 0.6631, 0.6658, 0.5766], ["C", 0.8339, 0.003, 0.5767], ["C", 0.6654, 0.1679, 0.5754], ["C", 0.8326, 0.5012, 0.5783], ["C", 0.9991, 0.8332, 0.5755], ["C", 0.9979, 0.3357, 0.5784], ["Si", 0.1663, 0.6665, 0.5368], ["Si", 0.3335, 0.0002, 0.536], ["Si", 0.1663, 0.167, 0.5357], ["Si", 0.3332, 0.5003, 0.5356], ["Si", 0.4998, 0.8331, 0.5365], ["Si", 0.4994, 0.3331, 0.5366], ["Si", 0.6653, 0.666, 0.5361], ["Si", 0.8335, 0.0009, 0.5359], ["Si", 0.6665, 0.167, 0.5357], ["Si", 0.8335, 0.5, 0.5368], ["Si", 0.9999, 0.833, 0.5355], ["Si", 0.9994, 0.3342, 0.5369], ["C", 0.1667, 0.5, 0.5227], ["C", 0.3333, 0.8333, 0.5227], ["C", 0.1667, 1.0, 0.5227], ["C", 0.3333, 0.3333, 0.5227], ["C", 0.5, 0.6667, 0.5227], ["C", 0.5, 0.1667, 0.5227], ["C", 0.6667, 0.5, 0.5227], ["C", 0.8333, 0.8333, 0.5227], ["C", 0.6667, 1.0, 0.5227], ["C", 0.8333, 0.3333, 0.5227], ["C", 0.0, 0.6667, 0.5227], ["C", 0.0, 0.1667, 0.5227], ["Si", 0.1667, 0.5, 0.4819], ["Si", 0.3333, 0.8333, 0.4819], ["Si", 0.1667, 1.0, 0.4819], ["Si", 0.3333, 0.3333, 0.4819], ["Si", 0.5, 0.6667, 0.4819], ["Si", 0.5, 0.1667, 0.4819], ["Si", 0.6667, 0.5, 0.4819], ["Si", 0.8333, 0.8333, 0.4819], ["Si", 0.6667, 1.0, 0.4819], ["Si", 0.8333, 0.3333, 0.4819], ["Si", 0.0, 0.6667, 0.4819], ["Si", 0.0, 0.1667, 0.4819], ["C", 0.1667, 0.6667, 0.4684], ["C", 0.3333, 0.0, 0.4684], ["C", 0.1667, 0.1667, 0.4684], ["C", 0.3333, 0.5, 0.4684], ["C", 0.5, 0.8333, 0.4684], ["C", 0.5, 0.3333, 0.4684], ["C", 0.6667, 0.6667, 0.4684], ["C", 0.8333, 0.0, 0.4684], ["C", 0.6667, 0.1667, 0.4684], ["C", 0.8333, 0.5, 0.4684], ["C", 0.0, 0.8333, 0.4684], ["C", 0.0, 0.3333, 0.4684], ["Si", 0.1667, 0.6667, 0.4277], ["Si", 0.3333, 0.0, 0.4277], ["Si", 0.1667, 0.1667, 0.4277], ["Si", 0.3333, 0.5, 0.4277], ["Si", 0.5, 0.8333, 0.4277], ["Si", 0.5, 0.3333, 0.4277], ["Si", 0.6667, 0.6667, 0.4277], ["Si", 0.8333, 0.0, 0.4277], ["Si", 0.6667, 0.1667, 0.4277], ["Si", 0.8333, 0.5, 0.4277], ["Si", 0.0, 0.8333, 0.4277], ["Si", 0.0, 0.3333, 0.4277], ["C", 1.0, 0.5, 0.4142], ["C", 0.1667, 0.8333, 0.4142], ["C", 0.0, 0.0, 0.4142], ["C", 0.1667, 0.3333, 0.4142], ["C", 0.3333, 0.6667, 0.4142], ["C", 0.3333, 0.1667, 0.4142], ["C", 0.5, 0.5, 0.4142], ["C", 0.6667, 0.8333, 0.4142], ["C", 0.5, 1.0, 0.4142], ["C", 0.6667, 0.3333, 0.4142], ["C", 0.8333, 0.6667, 0.4142], ["C", 0.8333, 0.1667, 0.4142], ["Si", 1.0, 0.5, 0.3734], ["Si", 0.1667, 0.8333, 0.3734], ["Si", 0.0, 0.0, 0.3734], ["Si", 0.1667, 0.3333, 0.3734], ["Si", 0.3333, 0.6667, 0.3734], ["Si", 0.3333, 0.1667, 0.3734], ["Si", 0.5, 0.5, 0.3734], ["Si", 0.6667, 0.8333, 0.3734], ["Si", 0.5, 1.0, 0.3734], ["Si", 0.6667, 0.3333, 0.3734], ["Si", 0.8333, 0.6667, 0.3734], ["Si", 0.8333, 0.1667, 0.3734], ["C", 0.1667, 0.6667, 0.3599], ["C", 0.3333, 0.0, 0.3599], ["C", 0.1667, 0.1667, 0.3599], ["C", 0.3333, 0.5, 0.3599], ["C", 0.5, 0.8333, 0.3599], ["C", 0.5, 0.3333, 0.3599], ["C", 0.6667, 0.6667, 0.3599], ["C", 0.8333, 0.0, 0.3599], ["C", 0.6667, 0.1667, 0.3599], ["C", 0.8333, 0.5, 0.3599], ["C", 0.0, 0.8333, 0.3599], ["C", 0.0, 0.3333, 0.3599], ["H", 0.1667, 0.6667, 0.3368], ["H", 0.3333, 0.0, 0.3368], ["H", 0.1667, 0.1667, 0.3368], ["H", 0.3333, 0.5, 0.3368], ["H", 0.5, 0.8333, 0.3368], ["H", 0.5, 0.3333, 0.3368], ["H", 0.6667, 0.6667, 0.3368], ["H", 0.8333, 0.0, 0.3368], ["H", 0.6667, 0.1667, 0.3368], ["H", 0.8333, 0.5, 0.3368], ["H", 0.0, 0.8333, 0.3368], ["H", 0.0, 0.3333, 0.3368], ["Si", 0.0065, 0.5014, 0.9987], ["Si", 0.1654, 0.835, 0.9991], ["Si", 0.999, 0.995, 1.0], ["Si", 0.1673, 0.3307, 0.0026], ["Si", 0.3355, 0.6659, 0.0032], ["Si", 0.3381, 0.1695, 0.9998], ["Si", 0.5007, 0.5004, 0.0012], ["Si", 0.6684, 0.8365, 0.9995], ["Si", 0.4911, 0.9919, 0.0014], ["Si", 0.67, 0.3274, 0.9987], ["Si", 0.8292, 0.6603, 0.999], ["Si", 0.8389, 0.1673, 0.0001], ["C", 0.1693, 0.6694, 0.0134], ["C", 0.3307, 0.0006, 0.0141], ["C", 0.1673, 0.1638, 0.0134], ["C", 0.3343, 0.4977, 0.0152], ["C", 0.5013, 0.8316, 0.0146], ["C", 0.5055, 0.3356, 0.0129], ["C", 0.6659, 0.6672, 0.013], ["C", 0.8355, 0.0, 0.0136], ["C", 0.6659, 0.1607, 0.0129], ["C", 0.8354, 0.4966, 0.0123], ["C", 0.9968, 0.8279, 0.0132], ["C", 0.0023, 0.3338, 0.014], ["Si", 0.1666, 0.6675, 0.0541], ["Si", 0.3323, 0.0, 0.0543], ["Si", 0.1664, 0.1655, 0.0542], ["Si", 0.3337, 0.4995, 0.0552], ["Si", 0.5007, 0.8333, 0.0547], ["Si", 0.5015, 0.334, 0.0539], ["Si", 0.6666, 0.6669, 0.054], ["Si", 0.8336, 0.9999, 0.0541], ["Si", 0.6665, 0.1656, 0.0538], ["Si", 0.8338, 0.4994, 0.0534], ["Si", 0.9992, 0.8319, 0.0538], ["Si", 0.9999, 0.3333, 0.0544], ["C", 0.1667, 0.5, 0.0677], ["C", 0.3333, 0.8333, 0.0677], ["C", 0.1667, 1.0, 0.0677], ["C", 0.3333, 0.3333, 0.0677], ["C", 0.5, 0.6667, 0.0677], ["C", 0.5, 0.1667, 0.0677], ["C", 0.6667, 0.5, 0.0677], ["C", 0.8333, 0.8333, 0.0677], ["C", 0.6667, 1.0, 0.0677], ["C", 0.8333, 0.3333, 0.0677], ["C", 0.0, 0.6667, 0.0677], ["C", 0.0, 0.1667, 0.0677], ["Si", 0.1667, 0.5, 0.1085], ["Si", 0.3333, 0.8333, 0.1085], ["Si", 0.1667, 1.0, 0.1085], ["Si", 0.3333, 0.3333, 0.1085], ["Si", 0.5, 0.6667, 0.1085], ["Si", 0.5, 0.1667, 0.1085], ["Si", 0.6667, 0.5, 0.1085], ["Si", 0.8333, 0.8333, 0.1085], ["Si", 0.6667, 1.0, 0.1085], ["Si", 0.8333, 0.3333, 0.1085], ["Si", 0.0, 0.6667, 0.1085], ["Si", 0.0, 0.1667, 0.1085], ["C", 0.1667, 0.6667, 0.1221], ["C", 0.3333, 0.0, 0.1221], ["C", 0.1667, 0.1667, 0.1221], ["C", 0.3333, 0.5, 0.1221], ["C", 0.5, 0.8333, 0.1221], ["C", 0.5, 0.3333, 0.1221], ["C", 0.6667, 0.6667, 0.1221], ["C", 0.8333, 0.0, 0.1221], ["C", 0.6667, 0.1667, 0.1221], ["C", 0.8333, 0.5, 0.1221], ["C", 0.0, 0.8333, 0.1221], ["C", 0.0, 0.3333, 0.1221], ["Si", 0.1667, 0.6667, 0.1628], ["Si", 0.3333, 0.0, 0.1628], ["Si", 0.1667, 0.1667, 0.1628], ["Si", 0.3333, 0.5, 0.1628], ["Si", 0.5, 0.8333, 0.1628], ["Si", 0.5, 0.3333, 0.1628], ["Si", 0.6667, 0.6667, 0.1628], ["Si", 0.8333, 0.0, 0.1628], ["Si", 0.6667, 0.1667, 0.1628], ["Si", 0.8333, 0.5, 0.1628], ["Si", 0.0, 0.8333, 0.1628], ["Si", 0.0, 0.3333, 0.1628], ["C", 1.0, 0.5, 0.1762], ["C", 0.1667, 0.8333, 0.1762], ["C", 0.0, 0.0, 0.1762], ["C", 0.1667, 0.3333, 0.1762], ["C", 0.3333, 0.6667, 0.1762], ["C", 0.3333, 0.1667, 0.1762], ["C", 0.5, 0.5, 0.1762], ["C", 0.6667, 0.8333, 0.1762], ["C", 0.5, 1.0, 0.1762], ["C", 0.6667, 0.3333, 0.1762], ["C", 0.8333, 0.6667, 0.1762], ["C", 0.8333, 0.1667, 0.1762], ["Si", 1.0, 0.5, 0.217], ["Si", 0.1667, 0.8333, 0.217], ["Si", 0.0, 0.0, 0.217], ["Si", 0.1667, 0.3333, 0.217], ["Si", 0.3333, 0.6667, 0.217], ["Si", 0.3333, 0.1667, 0.217], ["Si", 0.5, 0.5, 0.217], ["Si", 0.6667, 0.8333, 0.217], ["Si", 0.5, 1.0, 0.217], ["Si", 0.6667, 0.3333, 0.217], ["Si", 0.8333, 0.6667, 0.217], ["Si", 0.8333, 0.1667, 0.217], ["C", 0.1667, 0.6667, 0.2306], ["C", 0.3333, 0.0, 0.2306], ["C", 0.1667, 0.1667, 0.2306], ["C", 0.3333, 0.5, 0.2306], ["C", 0.5, 0.8333, 0.2306], ["C", 0.5, 0.3333, 0.2306], ["C", 0.6667, 0.6667, 0.2306], ["C", 0.8333, 0.0, 0.2306], ["C", 0.6667, 0.1667, 0.2306], ["C", 0.8333, 0.5, 0.2306], ["C", 0.0, 0.8333, 0.2306], ["C", 0.0, 0.3333, 0.2306], ["H", 0.1667, 0.6667, 0.2536], ["H", 0.3333, 0.0, 0.2536], ["H", 0.1667, 0.1667, 0.2536], ["H", 0.3333, 0.5, 0.2536], ["H", 0.5, 0.8333, 0.2536], ["H", 0.5, 0.3333, 0.2536], ["H", 0.6667, 0.6667, 0.2536], ["H", 0.8333, 0.0, 0.2536], ["H", 0.6667, 0.1667, 0.2536], ["H", 0.8333, 0.5, 0.2536], ["H", 0.0, 0.8333, 0.2536], ["H", 0.0, 0.3333, 0.2536], ["La", 0.5956, 0.4013, 0.9284], ["O", 0.8333, 0.6941, 0.6242], ["O", 0.7395, 0.6121, 0.7177], ["O", 0.1623, 0.8574, 0.6251], ["O", 0.5512, 0.7489, 0.8566], ["La", 0.7192, 0.3773, 0.7044], ["Si", 0.4766, 0.0769, 0.8847], ["O", 0.8036, 0.6471, 0.9642], ["O", 0.6683, 0.3081, 0.9636], ["O", 0.5783, 0.4417, 0.7823], ["O", 0.6165, 0.2114, 0.9003], ["O", 0.4223, 0.1414, 0.8586], ["Si", 0.5652, 0.8563, 0.8818], ["O", 0.2184, 0.0949, 0.7374], ["O", 0.1683, 0.6715, 0.6752], ["O", 0.1845, 0.5597, 0.8541], ["Si", 0.5767, 0.5757, 0.7096], ["O", 0.1442, 0.772, 0.7427], ["O", 0.0167, 0.5585, 0.9091], ["O", 0.4672, 0.6075, 0.797], ["O", 0.1254, 0.3955, 0.7238], ["O", 0.5484, 0.6955, 0.6942], ["O", 0.6619, 0.3106, 0.6255], ["O", 0.3411, 0.6466, 0.9675], ["O", 0.0462, 0.8143, 0.8947], ["La", 0.9762, 0.6875, 0.7823], ["O", 0.956, 0.3939, 0.6803], ["O", 0.4771, 0.5005, 0.9638], ["O", 0.1898, 0.3501, 0.9666], ["O", 0.8011, 0.1624, 0.6254], ["O", 0.1645, 0.0078, 0.6735], ["La", 0.8236, 0.8159, 0.9325], ["Si", 0.5542, 0.5751, 0.773], ["Si", 0.1666, 0.9976, 0.6399], ["O", 0.5535, 0.2392, 0.7445], ["La", 0.2458, 0.2539, 0.6989], ["O", 0.2142, 0.019, 0.7908], ["Si", 0.3886, 0.2741, 0.8691], ["O", 0.7844, 0.5973, 0.9034], ["O", 0.8951, 0.5912, 0.6751], ["La", 0.3619, 0.5098, 0.841], ["O", 0.5162, 0.0223, 0.6248], ["La", 0.9813, 0.8038, 0.7054], ["O", 0.6588, 0.2493, 0.7972], ["O", 0.3511, 0.1853, 0.965], ["La", 0.2412, 0.7356, 0.9296], ["O", 0.6735, 0.8512, 0.9642], ["O", 0.809, 0.8921, 0.7234], ["La", 0.903, 0.248, 0.7775], ["La", 0.6873, 0.9623, 0.695], ["La", 0.7528, 0.891, 0.8224], ["O", 0.4639, 0.9635, 0.9669], ["La", 0.3711, 0.9886, 0.7523], ["O", 0.9204, 0.8203, 0.8168], ["Si", 0.0133, 0.5507, 0.6635], ["O", 0.4823, 0.5507, 0.7409], ["O", 0.6499, 0.1596, 0.6727], ["O", 0.8126, 0.4487, 0.7584], ["O", 0.9426, 0.0147, 0.8567], ["La", 0.7588, 0.2814, 0.8448], ["O", 0.2968, 0.1428, 0.6251], ["Si", 0.658, 0.1655, 0.6389], ["Si", 0.8117, 0.8801, 0.757], ["Si", 0.0705, 0.5881, 0.8374], ["O", 0.0308, 0.5055, 0.9644], ["Si", 0.6487, 0.3433, 0.7712], ["O", 0.0028, 0.5153, 0.6284], ["O", 0.2463, 0.2415, 0.8514], ["O", 0.3337, 0.6419, 0.6254], ["O", 0.9779, 0.9086, 0.761], ["O", 0.9742, 0.465, 0.8129], ["Si", 0.8321, 0.8316, 0.6386], ["O", 0.2973, 0.4747, 0.6727], ["O", 0.5429, 0.9871, 0.8675], ["O", 0.2782, 0.498, 0.921], ["O", 0.1646, 0.8424, 0.9638], ["O", 0.9977, 0.9853, 0.965], ["O", 0.0861, 0.1833, 0.7773], ["O", 0.4805, 0.8039, 0.9113], ["Si", 0.9439, 0.638, 0.8917], ["O", 0.9343, 0.5734, 0.8585], ["Si", 0.9813, 0.2945, 0.7046], ["O", 0.0002, 0.1699, 0.6893], ["La", 0.1937, 0.0522, 0.9312], ["O", 0.1872, 0.3517, 0.6243], ["O", 0.833, 0.2213, 0.7239], ["Si", 0.3283, 0.4992, 0.9532], ["O", 0.8524, 0.177, 0.9647], ["O", 0.6996, 0.8463, 0.6248], ["O", 0.7692, 0.9828, 0.7741], ["O", 0.5058, 0.4128, 0.6957], ["O", 0.7195, 0.7183, 0.7717], ["La", 0.3036, 0.6491, 0.7103], ["La", 0.015, 0.3482, 0.9279], ["O", 0.4721, 0.499, 0.6256], ["Si", 0.905, 0.0807, 0.8839], ["O", 0.8432, 0.854, 0.6714], ["La", 0.1247, 0.9616, 0.8408], ["O", 0.8901, 0.224, 0.8829], ["O", 0.0009, 0.9794, 0.625], ["O", 0.3678, 0.253, 0.9039], ["O", 0.4708, 0.8946, 0.7219], ["O", 0.998, 0.0917, 0.9122], ["O", 0.8139, 0.1378, 0.8226], ["La", 0.6435, 0.0514, 0.9383], ["O", 0.354, 0.9759, 0.9071], ["Si", 0.3259, 0.4953, 0.6393], ["Si", 0.1308, 0.0675, 0.768], ["O", 0.1406, 0.746, 0.8221], ["O", 0.7368, 0.9446, 0.8938], ["O", 0.5183, 0.4338, 0.8628]]}, "definitions": "The barrier for holes is the channel's valence edge less the insulator's, and that for electrons is the insulator's conduction edge less the channel's. By our own rule, the glass's valence edge passes over one filled level for every 20 anions, which in oxides usually puts it 0.2 to 0.7 eV under the highest, and with nitrogen can put it further. Its conduction edge passes over up to as many empty levels that are spread over fewer than ten atoms.", "run_times": ["r²SCAN and HSE06 on the channel's crystal (8 atoms): 8 s on 16 vCPUs (Intel Xeon).", "melt, quench and vibrations of the glass with PET-MAD, 6 runs (99 atoms): 2,179 to 2,580 s each on 4 vCPUs (AMD EPYC).", "r²SCAN relaxation of the glass in the DFT code, 6 runs (99 atoms): 121 to 336 s each on 16 vCPUs (AMD EPYC, Intel Xeon).", "levels of the glass in the DFT code, once with HSE06 and twice with dielectric-dependent PBE0, 6 runs (99 atoms): 197 to 767 s each on 16 vCPUs (AMD EPYC, Intel Xeon).", "melt and quench of the insulator on the channel with PET-MAD, 10 runs (279 atoms): 674 to 1,968 s each on 16 vCPUs (AMD EPYC, Intel Xeon).", "r²SCAN relaxation of the stack in the DFT code, 10 runs (375 atoms): 196 to 589 s each on 16 vCPUs (AMD EPYC, Intel Xeon)."]}